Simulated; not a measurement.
{"formula": "Eu9MgB20O41S2", "space_group": "P6_3/m", "property": "relaxed structure and ground state", "method": {"name": "PBE", "program": "dft", "in_general": "The crystal is relaxed with density functional theory in a plane-wave PAW code, using PBE, a GGA functional, with spin. DFT starts from a learned potential's guess (PET-MAD or PET-OMat) where that lies near the starting structure, and from the starting structure too where the guess goes far. A few collinear magnetic orders are tried wherever a moment survives, and the relaxation keeps the starting symmetry unless such an order lowers it. All this is at 0 K, for perfectly ordered crystals, without zero-point energy, spin–orbit coupling, a Hubbard U or long-range dispersion forces.", "caveats": ["The ground state's runs didn't search the filling of the open d or f shell, so a state of lower energy, perhaps with a gap, may have been missed."]}, "caution": "Some of these results are doubtful; see the notes after them.", "values": {"volume_Å3_per_atom": 10.44, "density_g_per_cm3": 5.07, "formation_energy_eV_per_atom": -2.627, "band_gap_eV": 0.0, "magnetic_order": "ferromagnetic", "net_spin_moment_μB_per_formula_unit": 57.0, "largest_atomic_spin_moment_μB": 6.34}, "structure": {"cell": {"a": 8.347, "c": 25.256}, "sites": [["Eu", "6h", 0.0835, 0.3166, 0.25], ["Eu", "12i", 0.1109, 0.7687, 0.6011], ["Mg", "2b", 0, 0, 0], ["B", "4f", "1/3", "2/3", 0.5271], ["B", "12i", 0.137, 0.5017, 0.7001], ["B", "12i", 0.1347, 0.7286, 0.0401], ["B", "12i", 0.1455, 0.629, 0.135], ["O", "4f", "1/3", "2/3", 0.5845], ["O", "6h", 0.4201, 0.3911, 0.25], ["O", "12i", 0.0266, 0.3969, 0.6554], ["O", "12i", 0.0801, 0.8541, 0.0534], ["O", "12i", 0.117, 0.5964, 0.0764], ["O", "12i", 0.1794, 0.6965, 0.6965], ["O", "12i", 0.1856, 0.4819, 0.1526], ["O", "12i", 0.2017, 0.7291, 0.5102], ["S", "4e", 0, 0, 0.1844]], "relaxed_in": "PBE", "starting_structure": "a measured one from the Crystallography Open Database", "before_relaxation": {"space_group": "P6_3/m", "cell": {"a": 8.271, "c": 24.919}, "sites": [["Eu", "6h", 0.0898, 0.3155, 0.25], ["Eu", "12i", 0.1081, 0.7729, 0.6038], ["Mg", "2b", 0, 0, 0], ["B", "4f", "1/3", "2/3", 0.5313], ["B", "12i", 0.1357, 0.5019, 0.6999], ["B", "12i", 0.1386, 0.7328, 0.0377], ["B", "12i", 0.1447, 0.628, 0.1318], ["O", "4f", "1/3", "2/3", 0.5886], ["O", "6h", 0.4254, 0.3911, 0.25], ["O", "12i", 0.0259, 0.3968, 0.6538], ["O", "12i", 0.0858, 0.8592, 0.0527], ["O", "12i", 0.1127, 0.5926, 0.0728], ["O", "12i", 0.1796, 0.6971, 0.6939], ["O", "12i", 0.1845, 0.4806, 0.1484], ["O", "12i", 0.2042, 0.734, 0.5132], ["S", "4e", 0, 0, 0.1711]]}}, "measured": ["The calculation began from the structure of COD 4127432 (Chi et al., Journal of the American Chemical Society, 2019, doi:10.1021/jacs.9b04627)."], "notes_on_the_results": {"notes": ["Relaxed Eu₉MgB₂₀O₄₁S₂: space group P6_3/m, 146 atoms in the primitive cell, 10.44 Å³ per atom, 5.07 g/cm³", "Neighbours: Eu1 has 6 O at 2.53 to 2.79 Å and 2 S at 2.89 Å [3 more O at 3.40 to 3.46 Å]. Eu2 has 8 O at 2.41 to 2.74 Å and 1 S at 3.29 Å [2 more O at 3.13 to 3.25 Å]. Mg has 6 O at 2.14 Å [MgO₆ octahedron, angles 84 to 96°]. B1, B2 and B4 have 4 O at 1.44 to 1.50 Å. B3 has 3 O (2 at 1.38 and 1 at 1.39 Å). O1 has 1 B at 1.45 Å and 3 Eu at 2.44 Å. O2, O6 and O7 have 2 B at 1.48 to 1.50 Å (113 to 126° apart) and 2 Eu at 2.53 to 2.79 Å. O3 and O8 have 2 B at 1.39 to 1.49 Å (129 to 131° apart) and 1 Eu at 2.41 to 2.49 Å. O4 has 1 B at 1.38 Å, 1 Mg at 2.14 Å and 2 Eu at 2.48 and 2.58 Å. O5 has 2 B at 1.38 and 1.50 Å (124° apart) and 1 Eu at 2.74 Å. S has 6 Eu (3 at 2.89 and 3 at 3.29 Å). The shortest Eu–B distance is 3.04 Å and Eu–Mg 3.59 Å.", "DFT ends in this structure both from the starting structure and from a learned potential's guess.", "Formation energy: −2.627 eV per atom, from bcc Eu (space group Im-3m, antiferromagnetic in PBE), hcp Mg (space group P6_3/mmc), α-rhombohedral B (space group R-3m), O₂ molecules and orthorhombic S₈ (space group Fddd).", "A moment of about 6 μB marks Eu as trivalent, or nearly so. The real trivalent ion has no moment in its ground state, since its orbital moment, which is left out here, cancels its spin. PBE also puts its one empty majority-spin 4f level at or just above the Fermi level, which closes any real gap or makes it far too narrow.", "Magnetism: undecided, since a doubled cell would be over our limit of 160 atoms, and so no order that alternates from cell to cell was tried. The results here are for the lowest order that was found without doubling the cell, which is ferromagnetic, with a net moment of 57.00 μB per formula unit (μ₀M = 0.872 T). There too, the lowest states are too close to rank with confidence. The pairs that S bridges at over 140° are Eu–S–Eu at 6.07 Å (158°). The moments within atomic spheres, whose radii are about 0.4 of each atom's shortest bond and so grow with it, are Eu1 6.34, Eu2 6.21, O1 −0.04, S −0.22 μB.", "This is the lowest state found from 77 collinear starts. On the structure relaxed from parallel spins, rougher runs with fewer k-points give the states these energies in meV per Eu, by the share of pairs that are opposed: parallel, 0; none of Eu1–Eu2 at 4.02 Å, none of Eu1–Eu1 at 4.11 Å, all of Eu2–Eu2 at 5.69 Å and none of Eu1–Eu2 at 6.07 Å, +0.5; 1/4 of Eu1–Eu2 at 4.02 Å, none of Eu1–Eu1 at 4.11 Å, half of Eu2–Eu2 at 5.69 Å and 1/4 of Eu1–Eu2 at 6.07 Å, +2.8; all of Eu1–Eu2 at 4.02 Å, none of Eu1–Eu1 at 4.11 Å, none of Eu2–Eu2 at 5.69 Å and all of Eu1–Eu2 at 6.07 Å, +10.5. With the full k-points, and relaxed only where that promised a gain, the best other state lies 0.5 meV per Eu higher. The list leaves out further states, from +4.5 up.", "Band gap (PBE): none, or under 0.05 eV. Its Fermi level lies about 0.2 eV below a gap of about 2.9 eV, with 12 holes between them for every 146 atoms. The density of states at the Fermi level, averaged over about 0.1 eV, is 0.98 per eV per atom. Its spin polarisation is 100%, in favour of the majority spin. It is a half-metal: the minority spin has a gap of 4.18 eV, with the Fermi level 0.65 eV above the gap's lower edge. But PBE puts europium's filled 4f states too high, which often closes a gap, and makes what is said of the two spins unreliable. The electrons here nearly fill whole bands, so the real crystal may well be a semiconductor."], "on_the_method": {"caveats": ["A moment of about 6 μB marks Eu as trivalent, or nearly so. The real trivalent ion has no moment in its ground state, since its orbital moment, which is left out here, cancels its spin. PBE also puts its one empty majority-spin 4f level at or just above the Fermi level, which closes any real gap or makes it far too narrow.", "The density of states at the Fermi level, averaged over about 0.1 eV, is 0.98 per eV per atom. Its spin polarisation is 100%, in favour of the majority spin. It is a half-metal: the minority spin has a gap of 4.18 eV, with the Fermi level 0.65 eV above the gap's lower edge. But PBE puts europium's filled 4f states too high, which often closes a gap, and makes what is said of the two spins unreliable."]}}, "run_times": {"this_calculation": ["The learned potential PET-OMat, first guess at the structure, which DFT may not use (146 atoms): 31 s on 4 vCPUs (AMD EPYC).", "PBE single point, 82 runs (146 atoms, spin-polarised): from 31 s (9 k-points) to 19 min (72 k-points) on 16 vCPUs, summing to 7.1 h.", "PBE relaxation, 2 runs (146 atoms, spin-polarised): 8.1 min (32 k-points, 7 steps) and 9.8 min (50 k-points, 8 steps) on 16 vCPUs (AMD EPYC).", "PBE single point with band energies, 2 runs (146 atoms, 72 k-points, spin-polarised): 9.0 min (bands at 28 k-points) and 24 min (bands at 48 k-points) on 16 vCPUs.", "Together these used 127 vCPU-hours."]}}